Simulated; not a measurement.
{"formula": "MgGa2Br8", "space_group": "C2/m", "property": "Bader charges", "method": {"name": "r²SCAN+rVV10, with Bader's analysis of the density", "program": "our DFT code", "known_error": "In our tests on over 100 crystals, our DFT code's and VASP's mean charges of an element differed by 0.01 e in the median, and by about 0.3 e at most, in perchlorates, where our DFT code's match a calculation with all the electrons."}, "notes": ["Sites are numbered by element in the order of the structure's list, and are given only where an element's atoms differ by 0.05 e or more.", "A Bader charge is not an oxidation state: in a salt it's usually smaller, and in an alloy it also counts how the atoms share the space.", "Our own script averages the atoms' charges, and gives any maximum of the density on a bond between two like atoms of a non-metal or metalloid to those atoms.", "The remaining notes are on the crystal's structure and ground state.", "The gap of a halide in r²SCAN+rVV10 is typically 25 to 35% too narrow, by our tests."], "caution": "The crystal's structure or ground state is in some doubt; see the notes after the results.", "structure": {"cell": {"a": 13.319, "b": 8.052, "c": 6.292, "beta": 92.79}, "sites": [["Mg", "2a", 0, 0, 0], ["Ga", "4i", 0.1775, 0, 0.6222], ["Br", "4i", 0.1741, 0, 0.2485], ["Br", "4i", 0.3426, 0, 0.7392], ["Br", "8j", 0.0852, 0.2255, 0.758]], "relaxed_in": "r²SCAN+rVV10", "starting_structure": "a calculated one from the Alexandria database"}, "values": {"mean_charges_e": {"Mg": 1.71, "Ga": 1.4, "Br": -0.56}, "charges_of_unlike_sites_e": {"Br1": -0.59, "Br2": -0.49, "Br3": -0.59}, "mean_basin_volumes_Å3": {"Mg": 6.0, "Ga": 12.6, "Br": 38.0}}, "ground_state": {"method": "r²SCAN+rVV10", "program": "our DFT code", "energy_above_hull_meV_per_atom": 7, "magnetic_order": "none"}, "notes_on_the_results": {"notes": ["The remaining notes are on the crystal's structure and ground state.", "The crystal's relaxation moved far from the starting structure.", "The crystal lies 7 meV per atom above another structure of this formula, one built by analogy with a form of MgAl₂Cl₈, in space group C2/c."]}, "run_times": {"this_property": ["Our DFT code, r²SCAN+rVV10 single point with Bader charges (11 atoms, 120 k-points): 6 s on 16 vCPUs (AMD EPYC)."]}}